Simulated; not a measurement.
{"formula": "CrPd3Au4", "space_group": "Immm", "property": "orbital make-up of the electronic states", "method": {"name": "r²SCAN, with Löwdin's projections of the states", "program": "our DFT code", "known_error": "In our tests on 61 crystals, our DFT code and VASP agreed within 0.05 eV on a centre and 1 point on a share nine times in ten, but another choice of orbitals often changes a share by 10 to 60% of itself, and typically moves a centre by 0.1 eV, or by 0.3 for an early metal's d and 0.7 for a metal's p."}, "notes": ["Our DFT code projects the states on free atoms' orbitals, made orthogonal by Löwdin's method, and our own script averages over energy, so counts and shares are approximate.", "A shell's centre is the mean energy of the middle 80% of its filled states, over all its element's atoms, and its marks are the means around their 10% and 90% points. Its count includes its share of the bonds, so a formally empty shell has one too.", "Energies are from the Fermi level, and states are counted down to −12 eV, or −17 for Cr 3d. A shell may have gaps between its marks, so its centre is a mean and needn't be a level. Weight in a distant band can pull a mark far out, and the centre too.", "Densities of states are of both spins, and are converged to about 5%, except beside narrow peaks and in dips. Those at the Fermi level are averaged over about 0.1 eV, so beside a steep edge they take in its tail.", "The rest of the states lies in shells that aren't named, such as most elements' outer s, or in no orbital, as between the atoms. Most metals' empty p shells aren't projected on, so their neighbours' counts and shares take in part of that weight.", "These states are calculated without spin–orbit coupling, which would split Au 5d.", "The remaining notes are on the crystal's structure and ground state.", "r²SCAN puts the magnetic metals Cr, Fe and Co too low in energy beside many of their compounds, so one that has been made can seem unstable, most of all where that element is among its competing phases.", "r²SCAN can give a metal moments that are too large, or that the real one lacks, and can choose the wrong order."], "structure": {"cell": {"a": 3.961, "b": 4.026, "c": 16.22}, "sites": [["Cr", "2a", 0, 0, 0], ["Pd", "2c", 0.5, 0.5, 0], ["Pd", "4j", 0.5, 0, 0.1209], ["Au", "4i", 0, 0, 0.2513], ["Au", "4j", 0.5, 0, 0.3802]], "relaxed_in": "r²SCAN", "starting_structure": "a guess, made by putting other elements into another crystal's structure, and relaxing or resizing it with learned potentials"}, "values": {"filled_shells": {"Cr 3d": {"electrons_per_atom": 4.9, "centre_eV": -1.54, "lower_mark_eV": -4.3, "upper_mark_eV": -0.3}, "Pd 4d": {"electrons_per_atom": 9.4, "centre_eV": -2.4, "lower_mark_eV": -4.8, "upper_mark_eV": -0.8}, "Au 5d": {"electrons_per_atom": 9.7, "centre_eV": -4.24, "lower_mark_eV": -6.0, "upper_mark_eV": -1.8}}, "states_at_the_fermi_level_per_eV_per_atom": 0.42, "mean_states_per_eV_per_atom_in_ranges_from_the_fermi_level": {"−1.5 to 0 eV": 1.18, "−0.3 to 0 eV": 0.68, "0 to 0.3 eV": 0.31, "0 to 1.5 eV": 0.33}, "shares_at_the_fermi_level_percent": {"Pd 4d": 31, "Cr 3d": 31, "Au 5d": 12, "the rest": 26}, "states_at_the_fermi_level_per_eV_per_atom_of_its_element": {"Cr 3d": 1.05, "Pd 4d": 0.35, "Au 5d": 0.1}}, "ground_state": {"method": "r²SCAN", "program": "our DFT code", "energy_above_hull_meV_per_atom": 3, "magnetic_order": "antiferromagnetic"}, "notes_on_the_results": {"notes": ["Within 1.5 eV of the Fermi level the density of states, per eV and atom and averaged over about 0.1 eV, is highest (1.71) at −1.45 eV. Within 1.5 eV of the Fermi level it is lowest (0.28) at +0.15 eV."]}, "run_times": {"this_property": ["Our DFT code, r²SCAN single point with density of states (16 atoms, 7×7×7 k-mesh, 12×12×12 k-mesh for the density of states, spin-polarised): 9.0 min on 16 vCPUs (AMD EPYC)."]}}